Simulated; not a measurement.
{"material": "amorphous Al₀.₈Hf₀.₂O₁.₁₆N₀.₂₉ on GaN", "family": "amorphous insulators on GaN and silicon carbide", "design": {"channel": "GaN", "host": "Al", "guest": "Hf", "share": 0.2, "nitrogen": 0.2}, "what": "one cell of amorphous Al₀.₈Hf₀.₂O₁.₁₆N₀.₂₉", "formula": "Al40Hf10N14O59", "method": "Quenched from the melt with the learned potential PET-MAD, which also gave the vibrations, and relaxed with its cell in r²SCAN (our DFT code). The gap with vibrations is from one snapshot, so its difference from the gap at rest is noisy. A gap is at Γ. It passes over one filled level for every 20 anions, and up to as many empty ones that are spread over fewer than ten atoms. The optical permittivity is from r²SCAN in VASP.", "check_against_measurements": {"summary": "Barriers for holes were compared with 18 photoemission values from three groups, mostly of simple oxides on GaN. A change of insulator within one group's values was 0.63 eV off, against 1.03 eV for predicting no change, but among the metal oxides alone it was hardly better than predicting no change. Barriers for electrons failed the same check (1.6 eV off, no better than no change), and oxynitrides, the interface's own dipole and the other properties are unchecked.", "properties": {"barrier for holes": {"bar": "missed, with an error in a change of 0.63 eV, where 0.5 was allowed and predicting no change gives 1.03", "least_change_taken_as_resolved": "0.65 eV"}}, "failed": {"barrier for electrons": "an error in a change of 1.63 eV, against a bar of 0.50 and 1.60 for predicting no change"}}, "known_limit": "Against 12 measured cases on GaN and SiC, ten of this method's conduction edges were within about 0.8 eV, as often high as low. MgO's was about 3 eV too low, and that of an oxide of Al and Ti 1.5 eV too high. So a change in the barrier for electrons between insulators was no better than predicting none.", "caveats": ["By our own rule, a cell is partly crystallised if its cations' strongest Bragg peak is over half a perfect crystal's. Glassy ones have 0.15 to 0.4 of it, and some lie between.", "The hybrid's gaps of these glasses can miss those of real films by about 2 eV either way. Silica's is 9.9 eV against a measured 8.9 (Afanas'ev and Stesmans, 2000), and MgO's barriers on GaN are 2.3 eV for holes and 0.1 for electrons, against a measured 1.2 and 2.8 (Supardan and colleagues, 2019)."], "quench_ps": 13.8, "partly_crystallised": false, "gap_ev": {"r2scan": 3.924, "hse06": 4.831, "dielectric_dependent_pbe0": 5.991, "dielectric_dependent_pbe0_with_vibrations": 5.861}, "cations": {"Al": {"anions_around": 4.325, "median_bond_angstrom": 1.834}, "Hf": {"anions_around": 6.0, "median_bond_angstrom": 2.112}}, "largest_force_left_ev_angstrom": 0.031, "structure_from_learned_potential": {"lattice_angstrom": [[11.405, 0.0, 0.0], [0.0, 11.405, 0.0], [0.0, 0.0, 11.405]], "sites_fractional": [["O", 0.0413, 0.7303, 0.5139], ["Hf", 0.2272, 0.1501, 0.3474], ["O", 0.6273, 0.2058, 0.779], ["Al", 0.2539, 0.3526, 0.8947], ["Hf", 0.2971, 0.0156, 0.5893], ["Al", 0.5448, 0.1264, 0.6501], ["Al", 0.9026, 0.8163, 0.1398], ["O", 0.6125, 0.5606, 0.5857], ["N", 0.9562, 0.4654, 0.0907], ["O", 0.4816, 0.0227, 0.205], ["Al", 0.0361, 0.5601, 0.1944], ["Al", 0.2697, 0.7225, 0.2594], ["Hf", 0.0302, 0.9179, 0.4258], ["Al", 0.7236, 0.3181, 0.5747], ["O", 0.0612, 0.8468, 0.1175], ["O", 0.3136, 0.0049, 0.3946], ["Al", 0.1706, 0.4825, 0.6501], ["O", 0.9039, 0.0495, 0.4663], ["Al", 0.5078, 0.1777, 0.2113], ["O", 0.7565, 0.1037, 0.9342], ["O", 0.0189, 0.1818, 0.0784], ["Al", 0.5609, 0.6645, 0.014], ["Al", 0.737, 0.3154, 0.2954], ["Hf", 0.0201, 0.1735, 0.5323], ["Al", 0.3166, 0.2737, 0.6268], ["Al", 0.0365, 0.4992, 0.9439], ["Al", 0.739, 0.5728, 0.662], ["Hf", 0.4943, 0.9609, 0.378], ["O", 0.6045, 0.2331, 0.3188], ["O", 0.7938, 0.8561, 0.5678], ["O", 0.704, 0.0773, 0.6254], ["O", 0.2009, 0.5179, 0.5008], ["Al", 0.9212, 0.3054, 0.0957], ["O", 0.4077, 0.4557, 0.1426], ["O", 0.0655, 0.3637, 0.5676], ["N", 0.2021, 0.5142, 0.9136], ["O", 0.0307, 0.5328, 0.7003], ["Al", 0.1803, 0.7605, 0.0646], ["O", 0.5797, 0.2584, 0.5527], ["O", 0.7327, 0.3964, 0.4356], ["N", 0.2923, 0.846, 0.1529], ["O", 0.9676, 0.6377, 0.913], ["Al", 0.8554, 0.9812, 0.9656], ["Al", 0.3429, 0.4869, 0.4155], ["Al", 0.1053, 0.4134, 0.4131], ["Al", 0.0909, 0.0825, 0.8141], ["O", 0.7288, 0.8083, 0.194], ["Al", 0.4963, 0.3063, 0.4209], ["O", 0.4842, 0.0228, 0.5396], ["O", 0.0813, 0.2584, 0.3778], ["O", 0.2386, 0.0749, 0.1392], ["O", 0.7992, 0.9391, 0.8121], ["O", 0.9979, 0.3688, 0.87], ["O", 0.387, 0.8101, 0.8066], ["Al", 0.3108, 0.3496, 0.201], ["O", 0.5725, 0.8082, 0.9685], ["Al", 0.6264, 0.7261, 0.2699], ["Al", 0.5387, 0.4914, 0.2135], ["Al", 0.6333, 0.5217, 0.443], ["O", 0.8726, 0.8132, 0.9793], ["O", 0.2288, 0.1817, 0.5279], ["O", 0.9693, 0.7889, 0.7347], ["N", 0.074, 0.0355, 0.2952], ["O", 0.2406, 0.3666, 0.727], ["O", 0.9305, 0.676, 0.2086], ["Al", 0.7818, 0.4804, 0.0749], ["O", 0.7644, 0.688, 0.7668], ["O", 0.2352, 0.4219, 0.3163], ["O", 0.0084, 0.5241, 0.3491], ["N", 0.8592, 0.2413, 0.2315], ["O", 0.3748, 0.3627, 0.5157], ["O", 0.5469, 0.6404, 0.171], ["Al", 0.7045, 0.0577, 0.7832], ["O", 0.2036, 0.9914, 0.7543], ["N", 0.7048, 0.5894, 0.9928], ["O", 0.6868, 0.4342, 0.1958], ["Al", 0.7648, 0.9953, 0.5137], ["Al", 0.2901, 0.5198, 0.0555], ["O", 0.552, 0.2131, 0.0734], ["O", 0.5661, 0.9907, 0.7761], ["Al", 0.8167, 0.8283, 0.7119], ["O", 0.025, 0.18, 0.7148], ["O", 0.0069, 0.9797, 0.8998], ["N", 0.1896, 0.6213, 0.1505], ["O", 0.7153, 0.6326, 0.3625], ["Hf", 0.8896, 0.6649, 0.3888], ["Al", 0.3689, 0.9803, 0.1016], ["Al", 0.7716, 0.9374, 0.2643], ["O", 0.6811, 0.9902, 0.3777], ["Al", 0.98, 0.6651, 0.6431], ["Al", 0.3628, 0.1461, 0.8585], ["Al", 0.0143, 0.8065, 0.8848], ["Al", 0.1703, 0.1934, 0.0534], ["N", 0.3792, 0.2349, 0.2916], ["O", 0.1653, 0.8073, 0.349], ["N", 0.3843, 0.1469, 0.698], ["Hf", 0.2244, 0.7102, 0.5086], ["Al", 0.8124, 0.6735, 0.9181], ["O", 0.7895, 0.3384, 0.0026], ["N", 0.3798, 0.0009, 0.942], ["Al", 0.2744, 0.905, 0.8583], ["N", 0.2226, 0.3414, 0.0694], ["N", 0.8647, 0.9842, 0.1414], ["O", 0.2464, 0.6245, 0.6749], ["O", 0.1949, 0.174, 0.8981], ["O", 0.5241, 0.7991, 0.3555], ["Al", 0.4993, 0.8986, 0.8745], ["Hf", 0.2946, 0.6567, 0.84], ["O", 0.3303, 0.6466, 0.3792], ["O", 0.4104, 0.6134, 0.9714], ["O", 0.1079, 0.0071, 0.5508], ["Al", 0.1601, 0.9376, 0.2019], ["O", 0.3961, 0.2899, 0.8979], ["O", 0.8563, 0.6144, 0.5633], ["Al", 0.9489, 0.1097, 0.206], ["Hf", 0.6547, 0.2451, 0.9462], ["Hf", 0.9492, 0.3606, 0.707], ["O", 0.8859, 0.8429, 0.3482], ["N", 0.1764, 0.783, 0.9066], ["O", 0.7781, 0.4227, 0.6924], ["O", 0.8639, 0.2529, 0.5795], ["O", 0.3042, 0.8413, 0.5731], ["N", 0.5032, 0.4658, 0.3672]]}, "structure_after_r2scan": {"lattice_angstrom": [[11.005, 0.077, 0.06], [0.077, 11.54, 0.192], [0.06, 0.192, 11.476]], "sites_fractional": [["O", 0.0405, 0.731, 0.5126], ["Hf", 0.2171, 0.1463, 0.3415], ["O", 0.6653, 0.2322, 0.755], ["Al", 0.2732, 0.3519, 0.8964], ["Hf", 0.2862, 0.0112, 0.5932], ["Al", 0.5348, 0.1175, 0.6408], ["Al", 0.8989, 0.8164, 0.1398], ["O", 0.6024, 0.5611, 0.5877], ["N", 0.9592, 0.4629, 0.0891], ["O", 0.4857, 0.0198, 0.2099], ["Al", 0.0351, 0.5574, 0.192], ["Al", 0.2742, 0.7178, 0.2567], ["Hf", 0.0118, 0.9189, 0.4367], ["Al", 0.7087, 0.3093, 0.6056], ["O", 0.0613, 0.8473, 0.1206], ["O", 0.3025, 0.0011, 0.3943], ["Al", 0.1782, 0.4842, 0.6515], ["O", 0.895, 0.0641, 0.456], ["Al", 0.5141, 0.1735, 0.2139], ["O", 0.7591, 0.1128, 0.9258], ["O", 0.0178, 0.1781, 0.0724], ["Al", 0.5655, 0.6742, 0.019], ["Al", 0.7423, 0.3157, 0.3053], ["Hf", 0.0134, 0.1756, 0.5369], ["Al", 0.3055, 0.268, 0.6229], ["Al", 0.0422, 0.499, 0.9419], ["Al", 0.7329, 0.5781, 0.6632], ["Hf", 0.4828, 0.9532, 0.3814], ["O", 0.6069, 0.2322, 0.3208], ["O", 0.8247, 0.8717, 0.5613], ["O", 0.693, 0.0651, 0.6218], ["O", 0.1975, 0.5193, 0.4999], ["Al", 0.9209, 0.3037, 0.0926], ["O", 0.4143, 0.4532, 0.1374], ["O", 0.067, 0.361, 0.569], ["N", 0.2169, 0.5147, 0.9115], ["O", 0.0319, 0.5322, 0.6984], ["Al", 0.1837, 0.7641, 0.0657], ["O", 0.5677, 0.2497, 0.551], ["O", 0.7306, 0.388, 0.4494], ["N", 0.2987, 0.8429, 0.1542], ["O", 0.9704, 0.6382, 0.91], ["Al", 0.8508, 0.9833, 0.9646], ["Al", 0.3388, 0.4846, 0.4128], ["Al", 0.1027, 0.4112, 0.4151], ["Al", 0.0945, 0.0842, 0.8199], ["O", 0.7177, 0.8069, 0.1925], ["Al", 0.491, 0.3009, 0.4175], ["O", 0.4774, 0.0111, 0.5427], ["O", 0.0755, 0.2602, 0.3798], ["O", 0.2401, 0.0726, 0.1459], ["O", 0.7945, 0.9443, 0.807], ["O", 0.0018, 0.3709, 0.8732], ["O", 0.4002, 0.8193, 0.8045], ["Al", 0.3111, 0.3494, 0.1983], ["O", 0.5879, 0.8151, 0.9668], ["Al", 0.619, 0.7223, 0.2747], ["Al", 0.5416, 0.4928, 0.216], ["Al", 0.6317, 0.5132, 0.4495], ["O", 0.8713, 0.8137, 0.9775], ["O", 0.2229, 0.1742, 0.5249], ["O", 0.9759, 0.7891, 0.7339], ["N", 0.0662, 0.0298, 0.297], ["O", 0.2476, 0.3657, 0.73], ["O", 0.9269, 0.6739, 0.2052], ["Al", 0.7821, 0.4801, 0.0744], ["O", 0.7619, 0.6973, 0.7615], ["O", 0.2317, 0.4249, 0.3109], ["O", 0.0037, 0.5221, 0.3483], ["N", 0.8605, 0.2404, 0.2299], ["O", 0.3626, 0.3573, 0.5102], ["O", 0.5399, 0.6426, 0.1743], ["Al", 0.7149, 0.0763, 0.7763], ["O", 0.2011, 0.9859, 0.7576], ["N", 0.704, 0.5904, 0.9918], ["O", 0.6935, 0.4379, 0.2029], ["Al", 0.7595, 0.0012, 0.5053], ["Al", 0.3003, 0.5302, 0.0522], ["O", 0.5608, 0.2046, 0.0749], ["O", 0.5605, 0.0317, 0.7974], ["Al", 0.8222, 0.8379, 0.7084], ["O", 0.0309, 0.1822, 0.7198], ["O", 0.007, 0.9788, 0.9004], ["N", 0.1931, 0.6219, 0.1479], ["O", 0.7114, 0.6279, 0.3657], ["Hf", 0.89, 0.6637, 0.3862], ["Al", 0.3711, 0.9796, 0.1066], ["Al", 0.7591, 0.9344, 0.2569], ["O", 0.6734, 0.9859, 0.3756], ["Al", 0.9782, 0.6659, 0.6442], ["Al", 0.3758, 0.1383, 0.8555], ["Al", 0.0158, 0.8073, 0.8838], ["Al", 0.1751, 0.1873, 0.051], ["N", 0.3775, 0.2319, 0.2907], ["O", 0.1641, 0.8068, 0.3449], ["N", 0.3755, 0.1423, 0.6954], ["Hf", 0.2274, 0.7092, 0.5048], ["Al", 0.8108, 0.678, 0.9152], ["O", 0.7797, 0.3413, 0.0028], ["N", 0.3801, 0.9971, 0.9474], ["Al", 0.2786, 0.9046, 0.8629], ["N", 0.2334, 0.331, 0.0628], ["N", 0.855, 0.984, 0.1354], ["O", 0.2548, 0.6229, 0.6724], ["O", 0.2062, 0.1694, 0.898], ["O", 0.5149, 0.794, 0.3611], ["Al", 0.5088, 0.9093, 0.8787], ["Hf", 0.3038, 0.6625, 0.8338], ["O", 0.3333, 0.6423, 0.377], ["O", 0.4167, 0.6245, 0.9716], ["O", 0.0935, 0.0056, 0.5573], ["Al", 0.1593, 0.925, 0.2178], ["O", 0.425, 0.2798, 0.8896], ["O", 0.8511, 0.6222, 0.5628], ["Al", 0.9427, 0.1052, 0.202], ["Hf", 0.646, 0.2527, 0.9368], ["Hf", 0.9504, 0.3604, 0.7124], ["O", 0.8806, 0.8409, 0.3387], ["N", 0.1819, 0.781, 0.9077], ["O", 0.7781, 0.432, 0.6978], ["O", 0.8578, 0.2491, 0.5981], ["O", 0.3001, 0.8393, 0.5702], ["N", 0.5017, 0.4614, 0.3675]]}, "run_times": ["r²SCAN and HSE06 on the channel's crystal in our DFT code (4 atoms): 11 s on 16 vCPUs (Intel Xeon).", "melt, quench and vibrations of the glass with PET-MAD, 6 runs (123 atoms): 2,396 to 3,025 s each on 4 vCPUs (AMD EPYC).", "r²SCAN relaxation of the glass in our DFT code, 6 runs (123 atoms): 190 to 722 s each on 16 vCPUs (Intel Xeon).", "levels of the glass in our DFT code, once with HSE06 and twice with dielectric-dependent PBE0, 6 runs (123 atoms): 408 to 781 s each on 16 vCPUs (Intel Xeon).", "melt and quench of the insulator on the channel with PET-MAD, 10 runs (299 atoms): 729 to 2,832 s each on 16 vCPUs (AMD EPYC, Intel Xeon).", "r²SCAN relaxation of the stack in our DFT code, 10 runs (389 atoms): 439 to 1,139 s each on 16 vCPUs (AMD EPYC, Intel Xeon)."]}